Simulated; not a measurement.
{"formula": "RbCrVI6", "space_group": "P312", "property": "electric field gradients and quadrupole couplings", "method": {"name": "r²SCAN+U+rVV10 (U = 1 eV on Cr and 1 eV on V)", "program": "dft", "known_error": "In our tests on 74 crystals, none a known magnet or with a U, 83 quadrupole couplings lay typically 10% from the measured ones, but small ones can be far off, and in four salts with nearly degenerate d orbitals Fe's Mössbauer splittings were mostly 1.6 to 3 times too large."}, "notes": ["The gradients are for atoms at rest. Vzz is the tensor's principal value of largest size. A coupling is the size of eQVzz/h, for the isotope's tabulated quadrupole moment Q (Stone, IAEA, INDC(NDS)-0833, 2021).", "Spin–orbit coupling is left out, which can move the gradients at and beside I. In our tests it moved some heavy elements' by next to nothing, and Bi's in Bi₂Se₃ by over half.", "The gradients are those of the magnetic state, whose order, uneven filling of the orbitals or slight distortion can give a site a gradient or an asymmetry that the structure's symmetry forbids. Where it makes a site's atoms differ, the largest is given. An NQR line leaves out the hyperfine field of that order, which would split it.", "The remaining notes are on the crystal's structure and ground state.", "In our tests on five chlorides and bromides, the gap in r²SCAN with a U was up to 1.5 eV too narrow.", "r²SCAN+U+rVV10 can choose the wrong magnetic order, or give one to a crystal that really has none."], "caution": "Some of these results are doubtful; see the notes after them.", "values": {"sites": {"Rb": {"Vzz_1e21_V_per_m2": -2.83, "asymmetry": 0.0, "isotope": "87Rb", "quadrupole_coupling_size_MHz": 9.15, "highest_NQR_line_MHz": 4.58}, "Cr": {"Vzz_1e21_V_per_m2": 0.23, "asymmetry": 0.0, "isotope": "53Cr", "quadrupole_coupling_size_MHz": 0.847, "highest_NQR_line_MHz": 0.424}, "V": {"Vzz_1e21_V_per_m2": 0.3, "asymmetry": 0.0, "isotope": "51V", "quadrupole_coupling_size_MHz": 0.374, "highest_NQR_line_MHz": 0.08}, "I": {"Vzz_1e21_V_per_m2": -32.8, "asymmetry": 0.97, "Vzz_axis": "at 89° to its shortest bond (to Cr)", "isotope": "127I", "quadrupole_coupling_size_MHz": 546, "highest_NQR_line_MHz": 145}}}, "structure": {"cell": {"a": 7.204, "c": 8.077}, "sites": [["Rb", "1a", 0, 0, 0], ["Cr", "1d", "1/3", "2/3", 0.5], ["V", "1f", "2/3", "1/3", 0.5], ["I", "6l", 0.0086, 0.3668, 0.6968]], "relaxed_in": "r²SCAN+U+rVV10 (U = 1 eV on Cr and 1 eV on V)", "starting_structure": "a calculated one from the Alexandria database"}, "ground_state": {"method": "r²SCAN+U+rVV10", "program": "dft", "energy_above_hull_meV_per_atom": 46, "magnetic_order": "ferromagnetic", "kind_of_order_is_decided_in_this_method": false}, "notes_on_the_results": {"notes": ["By Löwdin's projections, I's p orbital along the axis of Vzz holds 1.95 electrons, and the two across it 1.73 each on average. These counts move charge from anions to cations, so they compare only between sites with like neighbours, and to about 0.03 electron. In our tests such counts followed large changes of a gradient, but not always those of about 10%.", "Where the asymmetry is near 1, Vzz's sign and axis say little.", "The remaining notes are on the crystal's structure and ground state.", "The magnetic order is undecided, since the lowest states are too close to rank with confidence.", "The gap depends on the order: in r²SCAN+U+rVV10 and on the same k-points, another state, with opposed spins and no net moment, has a gap that is 0.06 eV wider."]}, "run_times": {"this_property": ["r²SCAN+U+rVV10 single point with electric field gradients (9 atoms, 150 k-points, spin-polarised): 30 s on 16 vCPUs (AMD EPYC).", "r²SCAN+U+rVV10 single point (9 atoms, 150 k-points, spin-polarised): 53 s on 16 vCPUs (Intel Xeon).", "Together these used 22 vCPU-minutes."]}}